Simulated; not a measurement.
{"material": "amorphous SiO₂/largely crystalline HfO₂ with an oxide layer of 50% Mo and 50% P", "family": "dipole layers between amorphous silica and largely crystalline hafnia", "design": {"dopant": "Mo", "codopant": "P", "share": 50}, "added_cations_1e14_per_cm2": {"Mo": 3.63, "P": 3.63}, "method": "Learned potentials made this structure. NEP89 quenched the two films, and PET-MAD relaxed them, and then, with every mass set to 25 u, melted the middle of the stack at 5000 K, held it at 3200 K for 4.5 ps, cooled it to 1400 K in 9 ps and then to 100 K, and relaxed it. r²SCAN at 500 eV (PAW, Γ point, dipole correction) then relaxed it for up to 12 steps, towards 0.12 eV/Å. Atoms tagged 0 stayed where the potentials put them, and those tagged 2 moved as one body. The undoped stacks' and crystalline oxides' values were calculated beforehand in the DFT code, with the same PAW files. A threshold shift is the vacuum step of a blank, which is the same stack with a layer of HfO₂, less this stack's. In trials with P alone, no chain of bonds joined the silica to the hafnia in 3 of 16 cells. The shift of such a cell is that of two separate faces with the oxide between them, and not of a bonded gate stack.", "check_against_measurements": "This method missed its check: for six elements, differences between mean shifts were 0.32 V off, where 0.25 was allowed and predicting no change gives 0.44. That supports a large change's direction, and not its size. The other quantities are unchecked. No measured shift was compared for Mo. No measured shift was compared for P.", "limits": "There is no silicon channel, gate metal or fixed charge, and the layer was put at the interface by hand. The potentials have no explicit long-range electrostatics. PET-MAD's energies favour large dipoles more than r²SCAN's do, so it probably exaggerates differences between layers. The slab's free faces can set its gap. The melt's height is fixed by an assumed volume for each oxide, which the added thickness mostly repeats.", "note": "This is one small glass. Its step scatters from glass to glass by 0.6 to 1.2 V, depending on the layer, so only the mean of many is a prediction. A state's shares are as the DFT code divides it among the atoms, and another division would give other shares.", "zero_of_the_shifts": "The blank only adds HfO₂ to HfO₂, which should shift nothing, yet its vacuum step lies 0.26 ± 0.05 V from that of the stack with no layer, for an unknown cause. So the zero of these shifts is unsure by about that much, and those from the blank were mostly more negative than the measured ones.", "threshold_shift_of_all_cells_V": {"mean": -0.335, "standard_error": 0.084, "cells": 124, "mean_from_the_stack_with_no_layer": -0.061}, "left_out_of_the_mean_because": "the gap was under 0.2 eV", "r2SCAN": {"vacuum_step_hafnia_less_silica_eV": -1.974, "slab_gap_eV": 0.062, "highest_filled_state_shares": {"Si": 0.07, "O": 0.93, "Hf": 0.0, "Mo": 0.0, "P": 0.0}, "lowest_empty_state_shares": {"Si": 0.04, "O": 0.35, "Hf": 0.0, "Mo": 0.61, "P": 0.0}, "threshold_shift_V": 0.19, "largest_force_left_eV_per_angstrom": 0.051, "dopants": {"Mo": {"effective_coordination_number": 4.02, "oxygen_bond_angstrom": 1.796, "share_of_its_oxygens_on_Si": 0.28, "share_of_its_oxygens_on_Hf": 0.44}, "P": {"effective_coordination_number": 3.89, "oxygen_bond_angstrom": 1.535, "share_of_its_oxygens_on_Si": 0.4, "share_of_its_oxygens_on_Hf": 0.33}}, "Si_O_Si_bridges": 42, "oxygens_on_one_Si": 12, "O_O_bonds": 0}, "structure_from_the_learned_potentials": {"cell_angstrom": [10.5, 10.5, 31.0], "elements": "Si Si Si O O Si O Si O O O O O Si O Si O Si O O O Si O O Si O O O O O Si Si Si O Si Si O Si O O O O Si O Si O O O O O Si Si O O O Si Si O O O Si O O Si O O O O O O O O O O Hf O Hf Hf Hf O O Hf O O O O O O Hf Hf O Hf Hf O O Hf Hf O O Hf Hf Hf O O O Hf O Hf O Hf Hf O O O O O Hf O O Hf O O O O O O O O O O Hf O O O O O Hf O O Hf O O O Hf O O O O Mo P P O O P O O O O O O Mo O O P O O O O O Mo O Mo O O", "tags": "011111111000010101011101111100100011001111100111110000000001000010010111211122221121122112212122121221212111221211121122111121211211222121222221111111111111111111111111111111", "positions_angstrom": [[6.223, 4.49, 6.718], [5.416, 4.563, 9.426], [9.887, 3.991, 11.921], [3.614, 2.483, 12.554], [1.616, 8.804, 13.576], [2.54, 5.302, 9.577], [3.957, 5.03, 8.824], [0.466, 1.406, 12.67], [0.263, 7.808, 11.037], [4.187, 0.811, 6.068], [7.568, 8.087, 6.17], [6.368, 3.982, 8.246], [7.666, 4.291, 5.97], [7.356, 8.284, 12.706], [9.73, 7.758, 7.651], [3.29, 1.033, 11.898], [4.166, 2.169, 8.262], [7.365, 3.454, 13.655], [9.373, 4.705, 7.905], [6.2, 4.582, 13.65], [3.691, 10.368, 12.968], [3.058, 8.884, 12.78], [4.89, 8.663, 6.523], [1.662, 1.03, 11.637], [7.855, 0.708, 12.324], [6.182, 5.819, 10.137], [8.869, 7.57, 12.584], [7.318, 0.563, 10.838], [3.679, 10.112, 8.361], [10.27, 10.38, 7.378], [7.684, 0.507, 9.208], [9.988, 9.17, 8.392], [6.169, 7.696, 6.978], [6.127, 0.39, 8.543], [6.966, 7.201, 9.953], [3.839, 3.867, 11.768], [9.416, 6.224, 5.621], [9.2, 7.764, 6.116], [1.088, 5.039, 8.995], [2.559, 4.342, 10.896], [4.021, 7.677, 13.215], [0.38, 3.042, 12.777], [1.648, 8.19, 10.176], [8.571, 9.499, 9.069], [10.389, 3.931, 8.917], [6.688, 8.152, 11.231], [8.494, 1.724, 8.695], [8.462, 4.052, 12.631], [2.616, 8.921, 11.22], [9.485, 0.895, 12.292], [9.216, 4.729, 6.275], [3.746, 9.859, 6.741], [6.428, 7.874, 8.602], [5.076, 3.48, 6.113], [2.205, 9.547, 6.201], [0.645, 10.102, 6.045], [0.906, 2.618, 6.376], [0.977, 9.071, 9.012], [0.717, 1.18, 5.573], [5.099, 3.66, 10.752], [3.995, 2.358, 6.642], [5.842, 6.102, 6.68], [2.51, 2.918, 6.25], [4.596, 0.791, 9.024], [4.187, 0.875, 10.577], [0.59, 2.769, 7.996], [10.373, 3.712, 5.699], [2.513, 6.908, 9.784], [10.183, 8.895, 5.35], [7.514, 9.815, 13.124], [7.129, 1.924, 13.152], [3.911, 5.098, 12.827], [9.793, 4.742, 23.828], [1.626, 5.013, 18.375], [7.867, 4.915, 20.23], [7.127, 6.943, 16.866], [1.044, 0.607, 24.121], [6.293, 8.516, 25.218], [2.789, 3.269, 25.22], [6.293, 9.989, 23.829], [10.432, 3.328, 19.663], [9.932, 2.134, 21.418], [6.293, 2.017, 23.635], [1.135, 0.767, 21.948], [4.608, 8.735, 22.126], [4.541, 1.972, 25.593], [1.043, 1.977, 25.593], [4.558, 1.293, 22.009], [6.35, 2.143, 21.429], [9.793, 3.271, 25.22], [2.794, 9.992, 23.834], [9.775, 7.29, 21.594], [6.29, 3.268, 25.22], [1.004, 3.342, 21.924], [1.043, 7.225, 25.594], [9.796, 8.52, 25.222], [4.715, 10.319, 19.227], [2.793, 2.019, 23.635], [2.976, 3.877, 20.428], [4.543, 0.605, 24.12], [4.541, 5.854, 24.113], [7.973, 10.096, 20.263], [6.296, 7.266, 23.631], [9.755, 5.883, 20.17], [8.039, 1.973, 25.591], [1.152, 10.139, 20.078], [8.263, 1.707, 17.563], [2.75, 2.154, 21.413], [8.044, 7.222, 25.587], [1.042, 5.859, 24.117], [6.132, 7.54, 21.588], [1.039, 4.419, 25.647], [8.238, 3.292, 21.377], [3.46, 0.106, 17.589], [2.743, 7.146, 17.382], [4.541, 4.414, 25.641], [1.155, 4.85, 20.531], [1.07, 6.147, 22.066], [9.799, 2.022, 23.636], [2.794, 8.518, 25.22], [3.14, 9.514, 20.196], [4.522, 6.266, 21.891], [6.7, 6.597, 19.642], [5.992, 3.838, 20.303], [8.041, 4.415, 25.642], [7.888, 6.062, 21.979], [9.795, 9.992, 23.833], [4.177, 5.385, 18.519], [9.767, 0.515, 20.052], [6.292, 4.739, 23.828], [3.022, 7.74, 21.615], [8.005, 0.852, 21.968], [4.544, 7.22, 25.587], [2.792, 7.269, 23.633], [9.804, 7.271, 23.634], [0.899, 0.686, 14.079], [8.042, 5.854, 24.116], [8.202, 8.566, 21.523], [2.79, 4.742, 23.832], [8.043, 0.604, 24.12], [4.545, 9.662, 25.645], [8.041, 9.664, 25.646], [1.045, 9.668, 25.65], [1.246, 2.884, 18.13], [0.826, 8.533, 21.229], [10.228, 3.436, 16.794], [5.55, 9.06, 17.708], [7.867, 3.416, 15.202], [4.599, 3.492, 18.724], [2.022, 10.449, 17.145], [9.6, 6.913, 11.41], [8.31, 8.856, 18.577], [6.534, 0.916, 19.825], [2.782, 6.124, 18.419], [5.863, 3.216, 17.62], [1.812, 1.526, 19.62], [4.654, 6.041, 15.387], [10.106, 9.222, 15.091], [1.309, 1.275, 16.889], [1.18, 9.62, 18.109], [6.828, 7.898, 18.219], [6.579, 7.329, 13.745], [8.094, 4.474, 18.225], [0.9, 9.703, 14.647], [9.86, 3.55, 10.387], [6.086, 8.996, 20.099], [10.279, 5.612, 11.874], [4.323, 1.866, 19.622], [3.203, 3.123, 17.649], [8.47, 3.264, 16.966], [2.492, 6.608, 19.9], [5.091, 6.152, 13.803], [8.609, 6.733, 10.235], [2.068, 9.743, 15.732]]}, "structure_after_r2SCAN": {"cell_angstrom": [10.5, 10.5, 31.0], "elements": "Si Si Si O O Si O Si O O O O O Si O Si O Si O O O Si O O Si O O O O O Si Si Si O Si Si O Si O O O O Si O Si O O O O O Si Si O O O Si Si O O O Si O O Si O O O O O O O O O O Hf O Hf Hf Hf O O Hf O O O O O O Hf Hf O Hf Hf O O Hf Hf O O Hf Hf Hf O O O Hf O Hf O Hf Hf O O O O O Hf O O Hf O O O O O O O O O O Hf O O O O O Hf O O Hf O O O Hf O O O O Mo P P O O P O O O O O O Mo O O P O O O O O Mo O Mo O O", "tags": "011111111000010101011101111100100011001111100111110000000001000010010111211122221121122112212122121221212111221211121122111121211211222121222221111111111111111111111111111111", "positions_angstrom": [[6.223, 4.49, 6.718], [5.439, 4.591, 9.434], [9.905, 4.067, 11.921], [3.647, 2.527, 12.569], [1.641, 8.915, 13.647], [2.543, 5.319, 9.598], [3.974, 5.077, 8.855], [0.483, 1.494, 12.662], [0.247, 7.907, 11.086], [4.187, 0.811, 6.068], [7.568, 8.087, 6.17], [6.368, 3.982, 8.246], [7.666, 4.291, 5.97], [7.355, 8.348, 12.714], [9.73, 7.758, 7.651], [3.31, 1.085, 11.903], [4.166, 2.169, 8.262], [7.417, 3.541, 13.69], [9.373, 4.705, 7.905], [6.255, 4.664, 13.734], [3.714, 10.42, 12.97], [3.063, 8.942, 12.808], [4.89, 8.663, 6.523], [1.681, 1.094, 11.642], [7.873, 0.782, 12.326], [6.229, 5.832, 10.142], [8.853, 7.599, 12.61], [7.33, 0.598, 10.846], [3.679, 10.112, 8.361], [10.27, 10.38, 7.378], [7.693, 0.537, 9.204], [9.988, 9.17, 8.392], [6.169, 7.696, 6.978], [6.127, 0.39, 8.543], [6.981, 7.232, 9.961], [3.87, 3.907, 11.776], [9.416, 6.224, 5.621], [9.2, 7.764, 6.116], [1.107, 5.024, 8.993], [2.576, 4.367, 10.922], [4.004, 7.722, 13.246], [0.406, 3.128, 12.778], [1.639, 8.225, 10.205], [8.571, 9.499, 9.069], [10.389, 3.931, 8.917], [6.692, 8.179, 11.242], [8.505, 1.744, 8.706], [8.493, 4.154, 12.65], [2.599, 8.958, 11.253], [9.504, 0.972, 12.297], [9.216, 4.729, 6.275], [3.746, 9.859, 6.741], [6.428, 7.874, 8.602], [5.076, 3.48, 6.113], [2.205, 9.547, 6.201], [0.645, 10.102, 6.045], [0.906, 2.618, 6.376], [0.977, 9.071, 9.012], [0.717, 1.18, 5.573], [5.124, 3.69, 10.76], [3.995, 2.358, 6.642], [5.842, 6.102, 6.68], [2.51, 2.918, 6.25], [4.596, 0.791, 9.024], [4.186, 0.902, 10.575], [0.59, 2.769, 7.996], [10.373, 3.712, 5.699], [2.475, 6.918, 9.843], [10.183, 8.895, 5.35], [7.541, 9.879, 13.125], [7.173, 2.014, 13.166], [3.983, 5.139, 12.827], [9.997, 5.142, 23.838], [1.818, 5.346, 18.368], [8.059, 5.262, 20.205], [7.351, 7.27, 16.895], [1.248, 1.007, 24.13], [6.497, 8.915, 25.227], [2.993, 3.668, 25.23], [6.497, 10.389, 23.838], [10.638, 3.662, 19.665], [10.13, 2.498, 21.422], [6.496, 2.416, 23.645], [1.339, 1.134, 21.953], [4.81, 9.091, 22.125], [4.745, 2.372, 25.603], [1.247, 2.377, 25.603], [4.762, 1.681, 22.008], [6.567, 2.504, 21.43], [9.996, 3.67, 25.23], [2.998, 10.392, 23.844], [9.969, 7.63, 21.596], [6.494, 3.667, 25.229], [1.21, 3.706, 21.925], [1.247, 7.625, 25.603], [10.0, 8.92, 25.232], [4.893, 10.628, 19.196], [2.997, 2.419, 23.644], [3.182, 4.198, 20.402], [4.746, 1.005, 24.129], [4.744, 6.253, 24.123], [8.172, 10.461, 20.251], [6.5, 7.665, 23.641], [9.95, 6.22, 20.172], [8.242, 2.372, 25.601], [1.333, 10.474, 20.098], [8.45, 1.941, 17.651], [2.947, 2.501, 21.41], [8.248, 7.622, 25.596], [1.246, 6.258, 24.127], [6.341, 7.9, 21.591], [1.243, 4.819, 25.656], [8.44, 3.658, 21.368], [3.585, 0.334, 17.573], [2.959, 7.493, 17.414], [4.745, 4.813, 25.651], [1.356, 5.194, 20.525], [1.267, 6.502, 22.068], [10.003, 2.421, 23.646], [2.997, 8.917, 25.23], [3.328, 9.855, 20.203], [4.731, 6.627, 21.886], [6.9, 6.943, 19.649], [6.189, 4.161, 20.265], [8.245, 4.814, 25.652], [8.089, 6.422, 21.982], [9.999, 10.392, 23.843], [4.367, 5.691, 18.503], [9.965, 0.872, 20.068], [6.496, 5.139, 23.838], [3.228, 8.095, 21.618], [8.208, 1.218, 21.97], [4.748, 7.62, 25.596], [2.995, 7.669, 23.643], [10.007, 7.671, 23.644], [0.928, 0.814, 14.087], [8.245, 6.254, 24.125], [8.411, 8.928, 21.504], [2.994, 5.141, 23.841], [8.246, 1.003, 24.13], [4.749, 10.062, 25.654], [8.245, 10.064, 25.655], [1.249, 10.067, 25.66], [1.431, 3.186, 18.118], [1.012, 8.887, 21.255], [10.372, 3.682, 16.792], [5.768, 9.416, 17.684], [7.994, 3.494, 15.223], [4.77, 3.794, 18.702], [2.138, 10.699, 17.151], [9.604, 6.978, 11.43], [8.513, 9.191, 18.597], [6.718, 1.264, 19.84], [2.981, 6.443, 18.424], [6.027, 3.514, 17.59], [2.004, 1.854, 19.611], [4.641, 6.101, 15.425], [10.155, 9.38, 15.166], [1.456, 1.544, 16.906], [1.303, 9.906, 18.152], [7.028, 8.246, 18.226], [6.562, 7.424, 13.772], [8.263, 4.719, 18.223], [0.942, 9.851, 14.692], [9.857, 3.602, 10.398], [6.271, 9.339, 20.087], [10.312, 5.684, 11.865], [4.494, 2.164, 19.574], [3.37, 3.442, 17.616], [8.622, 3.476, 16.983], [2.698, 6.924, 19.908], [5.102, 6.216, 13.843], [8.629, 6.789, 10.247], [2.125, 9.954, 15.762]]}, "run_times": ["melt and quench of 2 cells with the learned potential PET-MAD, 64 runs (174 atoms): 2,265 to 5,448 s each on 4 vCPUs (AMD EPYC, Intel Xeon).", "r²SCAN relaxation, 127 runs (174 atoms): 117 to 1,138 s each on 16 vCPUs (AMD EPYC, Intel Xeon).", "HSE06 single point, 4 runs (174 atoms): 547 to 857 s each on 16 vCPUs (AMD EPYC)."]}